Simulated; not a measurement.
{"formula": "BaPd(PO4)2", "space_group": "C2/m", "property": "point defect", "of": {"defect": "Y on Ba's site"}, "method": {"name": "r²SCAN supercell at one k-point, searched from several starting structures in PBEsol, corrected for its size, and set against HSE06's band edges", "program": "VASP 6.6.1, with our DFT code for the band edges and the permittivity, and pydefect 0.10.1 for the correction"}, "notes": ["Charges from +1 to −1 were calculated, in a supercell of 96 atoms whose images lie 10.6 Å apart. There, at one mean-value k-point, away from Γ, VASP relaxed eleven defect structures with PBEsol, and then, with r²SCAN, the best at each charge that the defect held. A relaxation stops, often at its first step in the second functional, once it is predicted to gain under 4 meV more in the first or 8 meV in the second, and that gain is counted. One that runs out of steps may have up to 50 meV left. The size correction (after Kumagai and Oba) uses a static permittivity of 7.2 to 12.8 by axis.", "Only the nearest neighbours are listed, so longer bonds may be left out.", "The remaining notes are on the crystal's structure and ground state.", "In our tests on compounds of Rh, Ir, Pd, Pt or Au with oxygen or a halogen, the gap in r²SCAN was typically 30 to 50% narrower than HSE06's, which may itself be too wide."], "caution": "Some of these results are doubtful; see the notes after them.", "structure": {"cell": {"a": 7.972, "b": 5.216, "c": 7.779, "beta": 95.59}, "sites": [["Ba", "2a", 0, 0, 0], ["Pd", "2c", 0, 0, 0.5], ["P", "4i", 0.3747, 0, 0.6963], ["O", "4i", 0.2471, 0, 0.5371], ["O", "4i", 0.3152, 0, 0.8753], ["O", "8j", 0.0098, 0.2577, 0.3118]], "relaxed_in": "r²SCAN", "starting_structure": "a calculated one from the Open Quantum Materials Database"}, "values": {"stable_charges": null, "transition_levels": null}, "ground_state": {"method": "r²SCAN", "program": "our DFT code", "energy_above_hull_meV_per_atom": 2, "magnetic_order": "none"}, "notes_on_the_results": {"notes": ["The band edges are HSE06's, by our DFT code, 2.6 eV apart. Aligned by the mean electrostatic potential, HSE06's valence-band top lies 1.03 eV below r²SCAN's, and its conduction-band bottom 0.32 eV above r²SCAN's, whose gap is 1.25 eV with the supercell's settings. Unless it is said below, a deep level stays put while those edges move, so its depth changes by that edge's shift.", "The defect's levels aren't settled, since at a charge of −1 a run didn't finish or didn't settle.", "The study goes on without counting those runs of the defect, so none of the numbers below is settled. As the Fermi level rises through the gap, the defect's charge goes from +1 to 0. (+1/0) lies 1.57 eV above the valence-band top and 1.04 eV below the conduction-band bottom: its electron traps itself on a single Pd (one with 6 O neighbours). That comes from the closed shell's own orbital, counted from the band edge, which avoids the self-interaction that spreads such a carrier. This level moves with that edge, so HSE06's shift is no part of its depth. A missing state could only deepen the donor level.", "At a charge of +1, it has 8 O at 2.38 to 2.93 Å, where Ba had 10 O at 2.77 to 3.10 Å (of which 2 O are now 3.77 to 3.84 Å away), and lies 0.6 Å off the site. At a charge of 0 the defect has the trapped electron. 49% of its orbital is on one Pd, with 23% in all on two O nearby. The Pd's 6 bonds to O, of 1.95 to 2.04 Å, lengthen by between 0.00 and 0.25 Å.", "Formation energy, not settled: 1.91 eV with the Fermi level in mid-gap (0.61 eV at the valence-band top and 2.17 eV at the conduction-band bottom), with chemical potentials, counted from the elements at 0 K, of −11.91 eV for Y and −8.95 eV for Ba, in equilibrium with solid BaPdP₂O₇ from the Materials Project, solid PdO₂ (structure by analogy), solid PdP₂O₇ (structure by analogy) and solid YPO₄ from the Materials Project. By these energies the crystal can't form from O₂ at 1000 K and 1 bar (−1.10 eV for O), so the growth that needs the least of that gas is taken, whether or not it is the best.", "At a charge of 0 the defect can capture a hole from the valence-band top, which frees 1.57 eV. Its luminescence isn't settled, since its levels aren't, so these numbers are only for information. The atoms then move, by 2.7 amu^½ Å in mass-weighted distance, and give 0.69 eV to phonons, so the emission peaks at 0.88 eV. Of that relaxation, 0.19 eV is the correction for the cell's size, mostly for the ions' polarisation beyond it. The motion and its forces are only those within the cell. By the forces that set off that motion, the phonons' mean energy is 61 meV, and so the Huang–Rhys factor is 11. That makes the band 0.48 eV wide at half its height in the cold, and 0.53 eV at 300 K. The two states' parabolas cross 0.28 eV up, which is the classical barrier to capture without light. Any error in HSE06's gap passes into these energies.", "At a charge of −1 at least one starting structure didn't settle, or rearranged the whole cell, and is left out. At a charge of −1 the extra electrons spread widely from each of the search's usual starting structures that settled in PBEsol, whose conduction band lies too low. A DX centre isn't ruled out."], "on_the_method": {"known_error": "Twenty donors' levels were 0.15 eV from measured ones on average, but the seven deeper than 0.1 eV were 0.4 off and the worst 1.4; formation energies were 0.5 eV off for Schottky and Frenkel pairs, nearly all in halides, and a like calculation of neutral oxygen vacancies was 0.8 eV off."}}, "run_times": {"this_property": ["Our DFT code, r²SCAN single point (12 atoms, 64 k-points): 9 s on 4 vCPUs (Intel Xeon).", "Our DFT code, HSE06 single point with band energies (12 atoms, 108 k-points, bands at 9 k-points): 4.3 min on 16 vCPUs (Intel Xeon).", "Our DFT code, r²SCAN single point with band energies (12 atoms, 108 k-points, bands at 4 k-points): 15 s on 4 vCPUs (Intel Xeon).", "Our DFT code, r²SCAN DFPT Γ-point phonons, permittivity and Born charges with their ground state (12 atoms, 96 k-points, further k-points of its own for the field's response): 31 s on 16 vCPUs (Intel Xeon).", "pydefect, finite-size charge corrections, 18 runs: 2 to 4 s each on 4 vCPUs, summing to 47 s.", "Its runs, timed or not, include those on the perfect crystal, and any on an element, but not those behind its hull of competing phases."]}}